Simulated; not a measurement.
{"formula": "KLaS2", "space_group": "R-3m", "property": "point defect", "of": {"defect": "K on La's site"}, "method": {"name": "HSE06 supercell at one k-point, with the atoms held where r²SCAN+rVV10 left them after a search in PBEsol, and corrected for its size", "program": "VASP 6.6.1, with our DFT code for the band gap and the permittivities, and pydefect 0.10.1 for the correction", "known_error": "This sort of defect wasn't checked systematically, but donors' levels deeper than 0.1 eV were 0.3 eV from measured ones on average, and anion vacancies' 0.5 eV; it binds localised holes less deeply than our study in r²SCAN, by up to 2 eV in the widest gaps."}, "notes": ["Charges from +2 to −2 were calculated, in a supercell of 48 atoms whose images lie 11.5 Å apart. There, at one mean-value k-point, away from Γ, VASP relaxed 15 defect structures with PBEsol, and then, with r²SCAN+rVV10, the best at each charge that the defect held. A relaxation stops, often at its first step in the second functional, once it is predicted to gain under 4 meV more in the first or 8 meV in the second, and that gain is counted. One that runs out of steps may have up to 50 meV left. The size correction (after Kumagai and Oba) uses a static permittivity of 7.2 to 13.9 by axis.", "This K has no valence electron left to give once the defect's charge is −2, so at 0 the further holes are on the host's atoms. Only the nearest neighbours are listed, so longer bonds may be left out.", "The remaining notes are on the crystal's structure and ground state.", "The gap in r²SCAN+rVV10 is typically 20 to 30% too narrow, by our tests."], "caution": "Some of these results are doubtful; see the notes after them.", "values": {"host_band_gap_eV": 3.49, "stable_charges": [0, -2], "transition_levels": [{"charges": "0/-2", "above_valence_band_eV": 0.91, "below_conduction_band_eV": 2.58}]}, "structure": {"cell": {"a": 4.273, "c": 21.747}, "sites": [["K", "3a", 0, 0, 0], ["La", "3b", 0, 0, 0.5], ["S", "6c", 0, 0, 0.2374]], "relaxed_in": "r²SCAN+rVV10", "starting_structure": "a measured one from the Crystallography Open Database"}, "ground_state": {"method": "r²SCAN+rVV10", "program": "our DFT code", "energy_above_hull_meV_per_atom": 0, "magnetic_order": "none"}, "notes_on_the_results": {"notes": ["VASP then ran HSE06 on three of the defect's structures and on the perfect cell, with the atoms held. Those are the states that were stable in r²SCAN or might become so, and the hybrid hasn't tested any other charge. The valence-band top is the perfect cell's highest level, moved by r²SCAN's step from its k-point to the true top, and the gap of 3.5 eV is HSE06's by our DFT code.", "As the Fermi level rises through the gap, the defect's charge goes from 0 to −2. (0/−2) lies 0.91 eV above the valence-band top and 2.58 eV below the conduction-band bottom. It takes more than one electron at once (negative U), and there the charge −1 lies 0.26 eV higher. No positive state was found to be stable in the gap.", "Counting from the valence-band top, the study from r²SCAN+rVV10's energies, in the same gap, has (0/−1) unsettled at 0.30 eV; (−1/−2) at 1.14 eV. That study's energy at a charge of −1 isn't plain r²SCAN's, whose self-interaction tends to spread a carrier. The trapped hole's energy is taken from its orbital, as calculated in the same structure without that carrier.", "At a charge of −2, it has 6 S at 3.13 Å, where La had 6 S at 2.91 Å. At a charge of 0, it has 6 S at 2.88 to 3.16 Å, where La had 6 S at 2.91 Å, and lies 0.5 Å off the site, and 2 S atoms have moved 0.9 Å off their sites, and two S have formed a bond of 2.16 Å.", "With self-interaction taken out, the study in r²SCAN traps a hole 1.14 eV from the valence-band top, at a charge of −1. Methods can differ by half an eV or more on such a carrier, even on one structure.", "Much of the conduction-band bottom lies on La, whose 4f levels r²SCAN+rVV10 misplaces, so the defect's levels are less sure than usual.", "HSE06 often makes so wide a gap too narrow, by a few tenths of an eV or, in the widest, by over 2 eV, so levels may lie further from one edge or both than is given, and one just inside the true gap may be missed."]}, "run_times": {"this_property": ["Our DFT code, r²SCAN single point, 2 runs (4 atoms): 4 s (108 k-points) and 5 s (392 k-points) on 4 vCPUs (AMD EPYC).", "Our DFT code, r²SCAN single point with band energies, 2 runs (4 atoms, 108 k-points): 5 s (bands at 68 k-points) and 6 s (bands at 8 k-points) on 4 vCPUs (AMD EPYC).", "Our DFT code, HSE06 single point with band energies (4 atoms, 108 k-points, bands at 1 k-point): 20 s on 16 vCPUs (Intel Xeon).", "Our DFT code, r²SCAN single point with band energies (4 atoms, 196 k-points, bands at 4 k-points): 5 s on 4 vCPUs (Intel Xeon).", "Our DFT code, r²SCAN DFPT Γ-point phonons, permittivity and Born charges with their ground state (4 atoms, 108 k-points, further k-points of its own for the field's response): 33 s on 4 vCPUs (Intel Xeon).", "pydefect, finite-size charge corrections, 21 runs: 2 to 4 s each on 4 vCPUs, summing to 56 s.", "Its runs, timed or not, include those on the perfect crystal, and the semilocal search for the defect's structures."]}}